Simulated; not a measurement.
{"formula": "AuTe2Cl", "space_group": "Cmcm", "property": "surface energy and work function", "of": {"face": "(0 2 1)", "termination": "Cl, with Te at 0.97 Å beneath it as cut"}, "method": {"name": "r²SCAN+rVV10 on a slab", "program": "dft", "known_error": "In our r²SCAN tests, work functions were 0.2 eV too low on average and up to 0.7 (37 faces of 16 crystals), and five elements' mean surface energies within 21% of measurement; compounds' are untested."}, "notes": ["The surface stress is rough: in our test on one face of a metal, it went from 0.8 to 1.9 N/m with the mesh and the thickness.", "Layers, chains or molecules can stay where the learned potential left them, with forces under the limit, so the outer atoms' moves are unsure.", "The cut breaks 4.6 Au–Cl (3.00 Å) and 2.3 Te–Te (2.79 Å) bonds per nm², for the two new faces together.", "The slab is bare and stoichiometric. A learned potential (PET-OMat) chose its cut and starting positions, from which r²SCAN+rVV10 relaxed it, with its middle held. A reconstruction may have been missed, and no other thickness was tried.", "The values leave out spin–orbit coupling."], "caution": "The crystal's structure or ground state is in some doubt; see the notes after the results.", "structure": {"cell": {"a": 4.046, "b": 11.982, "c": 8.803}, "sites": [["Au", "4c", 0, 0.088, 0.25], ["Te", "8f", 0, 0.3898, 0.551], ["Cl", "4c", 0, 0.8373, 0.25]], "relaxed_in": "r²SCAN+rVV10", "starting_structure": "a measured one from the Crystallography Open Database", "slab": {"atoms": 24, "thickness_A": 14.9, "surface_cell": {"a": 4.05, "b": 10.84, "gamma": 79.2}}}, "values": {"surface_energy_J_per_m2": 0.55, "work_function_eV": 5.95, "tensile_surface_stress_averaged_over_directions_N_per_m": 0.7, "outer_atoms_move_out_from_slab_middle_A": {"Cl": -0.29}}, "ground_state": {"method": "r²SCAN+rVV10", "program": "dft", "energy_above_hull_meV_per_atom": 0, "magnetic_order": "none"}, "notes_on_the_results": {"notes": ["The remaining notes are on the crystal's structure and ground state.", "Learned potentials relaxed some other structures of this formula and put them higher, and DFT didn't calculate them, so one may still be lower."]}, "run_times": {"this_property": ["The learned potential PET-OMat, first guess at the structure, which DFT may not use (8 atoms): 9 s on 4 vCPUs (AMD EPYC).", "The learned potential PET-OMat, screening and relaxations of candidate slabs, 3 runs (at most 112 atoms): from 34 s (1 face) to 3.2 min (14 faces) on 16 vCPUs (Intel Xeon), summing to 4.5 min.", "r²SCAN+rVV10 relaxation in a fixed cell, 4 runs (cell with vacuum): from 34 s (16 atoms, 81 k-points, 7 steps) to 70 s (24 atoms, 36 k-points, 7 steps) on 16 vCPUs (AMD EPYC), summing to 3.2 min.", "r²SCAN+rVV10 single point, 7 runs: from 20 s (8 atoms, 1,568 k-points) to 65 s (24 atoms, 70 k-points, cell with vacuum) on 16 vCPUs (AMD EPYC), summing to 4.1 min.", "Together these used 3.2 vCPU-hours.", "These runs were for 4 cuts of its faces together."]}}